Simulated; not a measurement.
{"molecule": "SiMe3(OMe)", "what": "How methoxytrimethylsilane ionises, takes up an electron and breaks into ions, in the gas", "formula": "C4H12OSi", "ligands": {"Me": "methyl", "OMe": "methoxo"}, "about": "Each species is calculated as one molecule in vacuum, in its lowest form found. Molecules are chosen to fill series, and some have never been made.", "series": ["The ions of MMe3(OMe), in the gas", "The ions of Si(OMe)X3, in the gas", "The ions of SiMe3X, in the gas", "The ions of SiMeₙ(OMe), in the gas", "The ions of SiMe₄₋ₙ(OMe)ₙ, in the gas", "Ions by the loss of Me from MMe3(OMe), in the gas", "Ions by the loss of X from Si(OMe)X3, in the gas", "Ions by the loss of Me from SiMe3X, in the gas", "Ions by the loss of Me from SiMeₙ(OMe), in the gas", "Ions by the loss of Me from SiMe₄₋ₙ(OMe)ₙ, in the gas", "Ions by the loss of OMe from MMe3(OMe), in the gas", "Ions by the loss of OMe from Si(OMe)X3, in the gas", "Ions by the loss of X from SiMe3X, in the gas", "Ions by the loss of OMe from SiMeₙ(OMe), in the gas", "Ions by the loss of OMe from SiMe₄₋ₙ(OMe)ₙ, in the gas"], "method": {"program": "PySCF 2.15.1, with density fitting. Our own code converges most of its orbitals, by direct minimisation, moves the atoms, and does some of its sums in a faster order.", "structures": "Relaxed in ωB97X-D3(BJ) and def2-TZVP (def2-SVP on C and H past 12 atoms), with core potentials beyond Kr, and with diffuse s and p functions for an anion. Differences of its forces gave the harmonic vibrations. Hirshfeld's charges and spins rest on spherical, spin-restricted Hartree–Fock atoms in their ground configurations, with fractional fillings.", "search": "A neutral's shapes, conformers and spins were searched with the learned potential OrbMol-v2, and then with DFT. Each ion was relaxed in its likely spins, first in def2-SVP, from the neutral's structure, from forms that the potential proposed and, with up to 8 atoms, from stretched and bent ones. It's the lowest form that any start reached, even if its bonds changed. Other isomers weren't searched for, and may lie lower.", "energies": "Differences of single points on those structures, with all electrons and scalar relativity (X2C), in x2c-TZVPPall with diffuse s, p and d functions (on H, x2c-TZVPall with a diffuse s). Each electronic state is the lowest found in ωB97X-D3(BJ), and the other methods start from it. Open shells are unrestricted, and so is a singlet where that was found to lower it. The main method is ωB97M-V, whose VV10 term is added after convergence, and B2GP-PLYP is a double hybrid. Each species has the spin that is lowest in ωB97M-V, unless all three other functionals put another lower. PBE0, and r²SCAN more so, tend to spread a hole or an extra electron too widely, which makes such ions too stable. An anion counts only if it holds its electron, in ωB97M-V and at its own structure, since the energy of one that doesn't depends on the basis.", "CCSD(T)": "On BHandHLYP's determinant of the same state, in x2c-QZVPPall with diffuse s to f functions (on H, x2c-TZVPPall with diffuse s and p). The empty orbitals are cut to the natural ones with fillings over about 10⁻⁴, and MP2 adds the rest. The valence is correlated, with the outer core of groups 1 to 12 and the filled d shell of groups 13 and 14. It isn't extrapolated to a complete basis.", "shared_terms": "Every method's value includes the same spin–orbit shift, from two-component X2C with Boettger's screening, in a split-valence basis, with 30% exact and 70% non-collinear Slater exchange, whose spin part is scaled where a transition metal's spin would otherwise change. In tests that scaling itself lowered a state by up to 0.14 eV (2% of an ionisation energy), and which states had it isn't recorded. The shift can also miss much of a degenerate level's lowering, which matters most in small radicals of heavy metals. Adiabatic values and thresholds are for 0 K, with the same unscaled zero-point energies. Vertical ones have none. An affinity is positive where the anion lies below the neutral.", "neutrals_whose_search_was_refined_in_PBE0-D3(BJ)_in_dft": ["SiMe3(OMe)", "SiMe2(OMe)", "CH3", "SiMe3", "OCH3"]}, "checks_against_measurements": ["On 58 measured vertical ionisation energies of main-group molecules (all closed-shell, and mostly halides, hydrides and organics), ωB97M-V is off by a mean of 0.14 eV (1.3%), which passes the limit of 3% that was set beforehand, as do its trends. It had no case like this one, so this counts as unchecked.", "On 34 measured adiabatic ionisation energies of main-group molecules (mostly small hydrides, halides and alkyls, and none of Ga, In, Sn or Zn), ωB97M-V is off by a mean of 0.16 eV (1.6%), which passes the limit of 3% that was set beforehand, as do its trends. It had no case like this one, so this counts as unchecked.", "On 16 measured thresholds of dissociative ionisation (of halomethanes, three hydrides and three carbonyls), ωB97M-V is off by a mean of 0.25 eV (2.1%), which passes the limit of 3% that was set beforehand, as do its trends. It had no case like this one, so this counts as unchecked.", "Vertical affinities and the other thresholds have no check of their own."], "check_of_the_search": "120 of these molecules, of up to 25 atoms, were drawn at random and calculated again from other starts, with twice the search. Of 63 main-group ones, 59 kept their ionisation energies and adiabatic affinity within 0.05 eV (about 0.5% of an ionisation energy), and in 1 a value changed by over 0.2 eV or only one search found the ion. Of 57 with a transition metal, 54 kept their ionisation energies and adiabatic affinity within 0.05 eV (about 0.5% of an ionisation energy), and in none a value changed by over 0.2 eV or only one search found the ion.", "check_in_a_second_code": "Psi4 1.11 repeated ωB97M-V's single points for 56 small molecules drawn at random, from its own first guess and with no search for the electronic state. Of 99 adiabatic ionisation energies and affinities, 88 agree within 0.02 eV (about 0.2% of an ionisation energy, or 1% of an affinity), and 9 differ by over 0.1 eV. In 8 of those Psi4's total energies are the higher, as they would be if it stopped in a higher state. The median difference is 0.3 meV. ", "ionisation": {"vertical_ionisation_energy": {"eV": {"ωB97M-V": 9.8, "PBE0-D3(BJ)": 9.49, "r²SCAN-D4": 9.27, "B2GP-PLYP-D3(BJ)": 9.97, "CCSD(T)": 10.02}, "agreement": "They agree on its sign, and span 0.75 eV (8% of ωB97M-V's).", "of_which_eV": {"spin–orbit": 0.0}}, "adiabatic_ionisation_energy": {"eV": {"ωB97M-V": 9.21, "PBE0-D3(BJ)": 9.02, "r²SCAN-D4": 8.87, "B2GP-PLYP-D3(BJ)": 9.17, "CCSD(T)": 9.3}, "agreement": "They agree on its sign, and span 0.43 eV (5% of ωB97M-V's).", "of_which_eV": {"zero-point": -0.06, "spin–orbit": 0.0}}, "the_ion's_relaxation_from_the_neutral's_structure_in_ωB97M-V_eV": -0.54, "the_orbital_that_is_emptied_in_ωB97M-V": {"percent_on": {"O 2p": 46, "C 2p": 36, "H 1s": 10}, "rms_radius_Å": 1.9, "without_that_electron_it_is_a": "doublet"}}, "attachment": {"notes": ["At the neutral's structure, SiMe3(OMe)⁻ isn't bound in these calculations, so no vertical affinity is given.", "No form of SiMe3(OMe)⁻ was found that holds its electron and lies less than 1 eV above SiMe3(OMe), in ωB97X-D3(BJ) and without zero-point energy."]}, "breaking": {"a_threshold_is": "The least energy that an electron has to bring, for two parts at rest in their lowest forms. An ion can appear later than that, since no barrier or rate of breaking is calculated, and attachment happens only at the molecule's resonances, which aren't calculated either. A negative threshold means that the step gives out energy. To break a bond into neutrals or an ion pair, an electron usually has to excite the molecule first, which can take several eV more than the energy given. Only the breaks that are listed were calculated, and another, such as one within a ligand or the loss of H2 or HX, may need less.", "breaks": [{"parts": [{"species": "SiMe2(OMe)", "name": "methoxodimethylsilicon", "spins": {"SiMe2(OMe)": "doublet", "SiMe2(OMe)⁺": "singlet", "SiMe2(OMe)⁻": "singlet"}, "in_ωB97M-V_eV": {"adiabatic ionisation energy": 5.83, "adiabatic electron affinity": 1.03}}, {"species": "CH3", "name": "methyl radical", "spins": {"CH3": "doublet", "CH3⁺": "singlet", "CH3⁻": "singlet"}, "in_ωB97M-V_eV": {"adiabatic ionisation energy": 9.74, "adiabatic electron affinity": 0.05}}], "thresholds": [{"bond dissociation energy at 0 K": "SiMe3(OMe) → SiMe2(OMe) + CH3", "eV": {"ωB97M-V": 4.06, "PBE0-D3(BJ)": 3.83, "r²SCAN-D4": 3.65, "B2GP-PLYP-D3(BJ)": 3.89, "CCSD(T)": 3.98}, "agreement": "They agree on its sign, and span 0.41 eV (10% of ωB97M-V's).", "of_which_eV": {"zero-point": -0.21, "spin–orbit": 0.0}}, {"dissociative ionisation": "e⁻ + SiMe3(OMe) → SiMe2(OMe)⁺ + CH3 + 2 e⁻", "eV": {"ωB97M-V": 9.9, "PBE0-D3(BJ)": 9.86, "r²SCAN-D4": 9.73, "B2GP-PLYP-D3(BJ)": 9.81, "CCSD(T)": 9.97}, "agreement": "They agree on its sign, and span 0.24 eV (2% of ωB97M-V's).", "of_which_eV": {"zero-point": -0.19, "spin–orbit": 0.0}, "dissociation_energy_of_SiMe3(OMe)⁺_into_these_in_ωB97M-V_eV": 0.69}, {"dissociative ionisation": "e⁻ + SiMe3(OMe) → SiMe2(OMe) + CH3⁺ + 2 e⁻", "eV": {"ωB97M-V": 13.8, "PBE0-D3(BJ)": 13.82, "r²SCAN-D4": 13.81, "B2GP-PLYP-D3(BJ)": 13.66, "CCSD(T)": 13.79}, "agreement": "They agree on its sign, and span 0.16 eV (1% of ωB97M-V's).", "of_which_eV": {"zero-point": -0.17, "spin–orbit": 0.0}, "dissociation_energy_of_SiMe3(OMe)⁺_into_these_in_ωB97M-V_eV": 4.59}, {"dissociative attachment": "e⁻ + SiMe3(OMe) → SiMe2(OMe)⁻ + CH3", "eV": {"ωB97M-V": 3.03, "PBE0-D3(BJ)": 3.0, "r²SCAN-D4": 2.87, "B2GP-PLYP-D3(BJ)": 3.03, "CCSD(T)": 2.98}, "agreement": "They agree on its sign, and span 0.16 eV (5% of ωB97M-V's).", "of_which_eV": {"zero-point": -0.28, "spin–orbit": 0.0}}, {"dissociative attachment": "e⁻ + SiMe3(OMe) → SiMe2(OMe) + CH3⁻", "eV": {"ωB97M-V": 4.01, "PBE0-D3(BJ)": 3.9, "r²SCAN-D4": 3.78, "B2GP-PLYP-D3(BJ)": 3.94, "CCSD(T)": 3.93}, "agreement": "They agree on its sign, and span 0.23 eV (6% of ωB97M-V's).", "of_which_eV": {"zero-point": -0.24, "spin–orbit": 0.0}}, {"ion pair": "e⁻ + SiMe3(OMe) → SiMe2(OMe)⁺ + CH3⁻ + e⁻", "eV": {"ωB97M-V": 9.84, "PBE0-D3(BJ)": 9.93, "r²SCAN-D4": 9.86, "B2GP-PLYP-D3(BJ)": 9.85, "CCSD(T)": 9.92}, "agreement": "They agree on its sign, and span 0.09 eV (1% of ωB97M-V's).", "of_which_eV": {"zero-point": -0.22, "spin–orbit": 0.0}}]}, {"parts": [{"species": "SiMe3", "name": "trimethylsilyl radical", "spins": {"SiMe3": "doublet", "SiMe3⁺": "singlet", "SiMe3⁻": "singlet"}, "in_ωB97M-V_eV": {"adiabatic ionisation energy": 6.05, "adiabatic electron affinity": 0.92}}, {"species": "OCH3", "name": "methoxy radical", "spins": {"OCH3": "doublet", "OCH3⁺": "singlet", "OCH3⁻": "singlet"}, "in_ωB97M-V_eV": {"adiabatic ionisation energy, to OCH3⁺ (rearranged)": 7.17, "adiabatic electron affinity": 1.46}, "notes": ["OCH3⁺ has 1 stretched or broken C–H bond (1.89 Å) and 1 new O–H contact at a bonding distance (0.98 Å).", "In the search's def2-SVP, the lowest form with the neutral's bonds is a triplet 3.5 eV higher, which may not be a minimum."]}], "thresholds": [{"bond dissociation energy at 0 K": "SiMe3(OMe) → SiMe3 + OCH3", "eV": {"ωB97M-V": 5.07, "PBE0-D3(BJ)": 4.73, "r²SCAN-D4": 4.7, "B2GP-PLYP-D3(BJ)": 5.03, "CCSD(T)": 5.11}, "agreement": "They agree on its sign, and span 0.41 eV (8% of ωB97M-V's).", "of_which_eV": {"zero-point": -0.19, "spin–orbit": 0.0}}, {"dissociative ionisation": "e⁻ + SiMe3(OMe) → SiMe3⁺ + OCH3 + 2 e⁻", "eV": {"ωB97M-V": 11.12, "PBE0-D3(BJ)": 10.97, "r²SCAN-D4": 10.99, "B2GP-PLYP-D3(BJ)": 11.19, "CCSD(T)": 11.36}, "agreement": "They agree on its sign, and span 0.39 eV (4% of ωB97M-V's).", "of_which_eV": {"zero-point": -0.21, "spin–orbit": 0.0}, "dissociation_energy_of_SiMe3(OMe)⁺_into_these_in_ωB97M-V_eV": 1.92}, {"dissociative ionisation": "e⁻ + SiMe3(OMe) → SiMe3 + OCH3⁺ (rearranged) + 2 e⁻", "eV": {"ωB97M-V": 12.25, "PBE0-D3(BJ)": 12.1, "r²SCAN-D4": 12.14, "B2GP-PLYP-D3(BJ)": 12.2, "CCSD(T)": 12.25}, "agreement": "They agree on its sign, and span 0.15 eV (1% of ωB97M-V's).", "of_which_eV": {"zero-point": -0.07, "spin–orbit": 0.0}, "dissociation_energy_of_SiMe3(OMe)⁺_into_these_in_ωB97M-V_eV": 3.04}, {"dissociative attachment": "e⁻ + SiMe3(OMe) → SiMe3⁻ + OCH3", "eV": {"ωB97M-V": 4.15, "PBE0-D3(BJ)": 4.02, "r²SCAN-D4": 4.02, "B2GP-PLYP-D3(BJ)": 4.25, "CCSD(T)": 4.19}, "agreement": "They agree on its sign, and span 0.23 eV (6% of ωB97M-V's).", "of_which_eV": {"zero-point": -0.24, "spin–orbit": 0.0}}, {"dissociative attachment": "e⁻ + SiMe3(OMe) → SiMe3 + OCH3⁻", "eV": {"ωB97M-V": 3.61, "PBE0-D3(BJ)": 3.36, "r²SCAN-D4": 3.31, "B2GP-PLYP-D3(BJ)": 3.53, "CCSD(T)": 3.57}, "agreement": "They agree on its sign, and span 0.30 eV (8% of ωB97M-V's).", "of_which_eV": {"zero-point": -0.22, "spin–orbit": 0.0}}, {"ion pair": "e⁻ + SiMe3(OMe) → SiMe3⁺ + OCH3⁻ + e⁻", "eV": {"ωB97M-V": 9.66, "PBE0-D3(BJ)": 9.6, "r²SCAN-D4": 9.61, "B2GP-PLYP-D3(BJ)": 9.69, "CCSD(T)": 9.82}, "agreement": "They agree on its sign, and span 0.22 eV (2% of ωB97M-V's).", "of_which_eV": {"zero-point": -0.23, "spin–orbit": 0.0}}]}], "notes": ["In ωB97M-V the lowest dissociative ionisation here is e⁻ + SiMe3(OMe) → SiMe2(OMe)⁺ + CH3 + 2 e⁻, at 9.90 eV. It's the lowest in the other methods too.", "In ωB97M-V the lowest dissociative attachment here is e⁻ + SiMe3(OMe) → SiMe2(OMe)⁻ + CH3, at 3.03 eV. It's the lowest in the other methods too."]}, "structures": [{"species": "SiMe3(OMe)", "spin": "singlet", "in_ωB97X-D3(BJ)": {"parts": [{"part": "Si", "count": 1, "Hirshfeld_charge_e": 0.44}, {"part": "Me", "count": 2, "distances_Å": {"Si–C": 1.871}, "Hirshfeld_charge_e": -0.1}, {"part": "Me", "count": 1, "distances_Å": {"Si–C": 1.861}, "Hirshfeld_charge_e": -0.08}, {"part": "OMe", "count": 1, "distances_Å": {"Si–O": 1.659}, "Hirshfeld_charge_e": -0.17}], "angles_degrees": {"C–Si–C": [109, 111], "C–Si–O": [105, 110]}, "zero_point_energy_eV": 4.189, "atoms_Å": "Si 0.000 0.000 0.000; C 1.611 0.027 -0.951; H 2.402 -0.514 -0.408; H 1.952 1.065 -1.101; H 1.505 -0.432 -1.947; C 0.206 0.771 1.681; H 0.968 0.234 2.267; H -0.740 0.740 2.245; H 0.518 1.824 1.596; C -1.313 0.892 -0.990; H -2.284 0.871 -0.471; H -1.449 0.441 -1.987; H -1.032 1.947 -1.141; C -0.723 -2.481 -0.757; O -0.467 -1.566 0.285; H -1.548 -2.139 -1.409; H -1.013 -3.447 -0.316; H 0.170 -2.645 -1.388"}}, {"species": "SiMe3(OMe)⁺", "spin": "doublet", "⟨S²⟩_in_ωB97M-V": 0.76, "starts_relaxed": {"by the learned potential": 24, "by DFT": 2}, "in_ωB97X-D3(BJ)": {"parts": [{"part": "Si", "count": 1, "Hirshfeld_charge_e": 0.55, "Hirshfeld_spin": 0.13}, {"part": "Me", "count": 2, "distances_Å": {"Si–C": 1.834}, "Hirshfeld_charge_e": 0.07, "Hirshfeld_spin": 0.05}, {"part": "Me", "count": 1, "distances_Å": {"Si–C": 2.165}, "Hirshfeld_charge_e": 0.3, "Hirshfeld_spin": 0.63}, {"part": "OMe", "count": 1, "distances_Å": {"Si–O": 1.603}, "Hirshfeld_charge_e": 0.03, "Hirshfeld_spin": 0.15}], "angles_degrees": {"C–Si–C": [101, 102, 121], "C–Si–O": [96, 113, 118]}, "zero_point_energy_eV": 4.128, "atoms_Å": "Si 0.000 0.000 0.000; C 0.403 -1.354 -1.170; H -0.388 -1.376 -1.940; H 1.366 -1.175 -1.671; H 0.421 -2.332 -0.668; C 0.074 1.756 -0.538; H 0.986 1.939 -1.127; H 0.043 2.466 0.301; H -0.795 1.954 -1.190; C 1.662 -0.123 1.382; H 1.401 0.650 2.113; H 2.446 0.125 0.652; H 1.602 -1.164 1.718; C -1.932 0.375 1.947; O -1.134 -0.415 1.055; H -2.980 0.069 1.816; H -1.830 1.449 1.735; H -1.621 0.159 2.979"}}], "run_times": ["ωB97X-D3(BJ) relaxations of a neutral species, with its vibrations, and its single points in four functionals and with spin–orbit coupling, and its ions at that structure, its Hartree–Fock orbitals and its dipole in small fields, in PySCF (18 atoms): 420 s on 8 vCPUs (AMD EPYC).", "CCSD(T) in a quadruple-zeta basis, in PySCF, 3 runs (18 atoms): 393 to 1,402 s each on 16 vCPUs (AMD EPYC).", "search over the ions' shapes, conformers and spins, with the learned potential OrbMol-v2, 5 runs (4 to 18 atoms): 24 to 85 s each on 4 vCPUs (AMD EPYC).", "ωB97X-D3(BJ) relaxations of a cation, with its vibrations, and its single points in four functionals and with spin–orbit coupling, in PySCF (18 atoms): 572 s on 8 vCPUs (AMD EPYC).", "ωB97X-D3(BJ) relaxations of an anion, in PySCF (18 atoms): 250 s on 8 vCPUs (AMD EPYC).", "ωB97X-D3(BJ) relaxations of a neutral species, with its vibrations, and its single points in four functionals and with spin–orbit coupling, and its ions at that structure, its Hartree–Fock orbitals and its dipole in small fields, in PySCF, 4 runs (4 to 14 atoms): 35 to 643 s each on 4 vCPUs (AMD EPYC).", "CCSD(T) in a quadruple-zeta basis, in PySCF, 9 runs (13 to 14 atoms): 74 to 883 s each on 8 vCPUs (AMD EPYC, Intel Xeon).", "ωB97X-D3(BJ) relaxations of a cation, with its vibrations, and its single points in four functionals and with spin–orbit coupling, in PySCF, 4 runs (4 to 14 atoms): 17 to 380 s each on 4 vCPUs (AMD EPYC).", "ωB97X-D3(BJ) relaxations of an anion, with its vibrations, and its single points in four functionals and with spin–orbit coupling, in PySCF, 4 runs (4 to 14 atoms): 29 to 569 s each on 4 vCPUs (AMD EPYC).", "CCSD(T) in a quadruple-zeta basis, in PySCF, 6 runs (4 to 5 atoms): 9 to 30 s each on 4 vCPUs (AMD EPYC)."]}